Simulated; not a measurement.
{"formula": "Zr2Ru4Ga3", "space_group": "C2/m", "property": "electric field gradients and quadrupole couplings", "method": {"name": "r²SCAN", "program": "dft", "known_error": "In our tests on 74 crystals, none a known magnet or with a U, 83 quadrupole couplings lay typically 10% from the measured ones, but small ones can be far off, and in four salts with nearly degenerate d orbitals Fe's Mössbauer splittings were mostly 1.6 to 3 times too large."}, "notes": ["The gradients are for atoms at rest. Vzz is the tensor's principal value of largest size. A coupling is the size of eQVzz/h, for the isotope's tabulated quadrupole moment Q (Stone, IAEA, INDC(NDS)-0833, 2021). A site's number counts its element's sites in the structure's order.", "The gradients are those of the magnetic state, whose order, uneven filling of the orbitals or slight distortion can give a site a gradient or an asymmetry that the structure's symmetry forbids. Where it makes a site's atoms differ, the largest is given. An NQR line leaves out the hyperfine field of that order, which would split it."], "caution": "Some of these results are doubtful; see the notes after them.", "values": {"sites": {"Zr": {"Vzz_1e21_V_per_m2": 6.03, "asymmetry": 0.55, "isotope": "91Zr", "quadrupole_coupling_size_MHz": 25.7, "highest_NQR_line_MHz": 7.31}, "Ru1": {"Vzz_1e21_V_per_m2": -4.2, "asymmetry": 0.32, "isotope": "101Ru", "quadrupole_coupling_size_MHz": 46.7, "highest_NQR_line_MHz": 13.7}, "Ru2": {"Vzz_1e21_V_per_m2": 0.94, "asymmetry": 0.26, "isotope": "101Ru", "quadrupole_coupling_size_MHz": 10.5, "highest_NQR_line_MHz": 3.11}, "Ga1": {"Vzz_1e21_V_per_m2": 1.65, "asymmetry": 0.96, "Vzz_axis": "towards a neighbouring Ru", "isotope": "69Ga", "quadrupole_coupling_size_MHz": 6.82, "highest_NQR_line_MHz": 3.9}, "Ga2": {"Vzz_1e21_V_per_m2": -3.78, "asymmetry": 0.05, "Vzz_axis": "at 24° to its shortest bond (to Ga)", "isotope": "69Ga", "quadrupole_coupling_size_MHz": 15.6, "highest_NQR_line_MHz": 7.83}}}, "structure": {"cell": {"a": 7.997, "b": 4.354, "c": 8.061, "beta": 97.01}, "sites": [["Zr", "4i", 0.3112, 0, 0.7744], ["Ru", "4i", 0.039, 0, 0.3507], ["Ru", "4i", 0.349, 0, 0.1075], ["Ga", "2a", 0, 0, 0], ["Ga", "4i", 0.3595, 0, 0.4223]], "relaxed_in": "r²SCAN", "starting_structure": "a calculated one from the Alexandria database"}, "ground_state": {"method": "r²SCAN", "program": "dft", "energy_above_hull_meV_per_atom": 65, "magnetic_order": "ferromagnetic", "kind_of_order_is_decided_in_this_method": false}, "notes_on_the_results": {"notes": ["By Löwdin's projections, Ga1's p orbital along the axis of Vzz holds 0.78 electrons, and the two across it 0.80 each on average; Ga2's p orbital along the axis of Vzz holds 0.81 electrons, and the two across it 0.77 each on average. These counts move charge from anions to cations, so they compare only between sites with like neighbours, and to about 0.03 electron. In our tests an imbalance of under 0.2 electron followed the gradient poorly.", "At Zr, Ru1 and Ru2, a coarser mesh of k-points may change the gradient by up to a quarter, or by 0.04 × 10²¹ V/m² where it is small.", "Where the asymmetry is near 1, Vzz's sign and axis say little.", "The remaining notes are on the crystal's structure and ground state.", "The magnetic order is undecided, since the lowest states are too close to rank with confidence. DFT often gives a metal weak moments that the real one lacks, so this one's may not be real."]}, "run_times": {"this_property": ["r²SCAN single point with electric field gradients, 2 runs (9 atoms, spin-polarised): 71 s (1,296 k-points) and 3.5 min (3,072 k-points) on 16 vCPUs.", "r²SCAN single point (9 atoms, 640 k-points, spin-polarised): 47 s on 16 vCPUs (AMD EPYC).", "Together these used 88 vCPU-minutes."]}}